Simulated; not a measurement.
{"formula": "SrTiO3", "space_group": "Pm-3m", "property": "relaxed structure and formation energy", "method": {"name": "r²SCAN", "program": "dft", "known_error": "On oxides and halides in our tests, it missed measured formation enthalpies by 0.07 eV per atom and volumes by 1% on average. Its competing phases and elements may have used one too. Put on one zero, their energies agreed within 0.13 meV per atom in nine of ten, but about one magnetic run in fifty ended in another state."}, "notes": ["A learned potential took the relaxation's first steps, and DFT finished it. No distortion of lower symmetry was looked for, except any that an order of spins or orbitals brings, so the crystal may be unstable against one.", "The hull is built from a list of measured and predicted phases of these elements, in the same method. Most of those were relaxed by a learned potential and then loosely by DFT, which in a few left the potential's cell as it was.", "In our tests the cohesive energies of 22 transition metals missed by 0.4 eV per atom on average, and a compound carries its elements' errors in proportion.", "The formation energy is relative to fcc Sr (ferromagnetic in r²SCAN, unlike the real metal; the moments lower that metal by about 8 meV per Sr atom), ω-Ti (lower in r²SCAN than its usual form) and O₂ molecules.", "The gap in r²SCAN is typically 20 to 30% too narrow, by our tests."], "structure": {"cell": {"a": 3.907}, "sites": [["Sr", "1a", 0, 0, 0], ["Ti", "1b", 0.5, 0.5, 0.5], ["O", "3c", 0, 0.5, 0.5]], "relaxed_in": "r²SCAN", "before_relaxation": {"source": "a measured one from the Crystallography Open Database", "space_group": "Pm-3m", "cell": {"a": 3.905}, "sites": [["Sr", "1a", 0, 0, 0], ["Ti", "1b", 0.5, 0.5, 0.5], ["O", "3c", 0, 0.5, 0.5]]}}, "values": {"formation_energy_eV_per_atom": -3.453, "energy_above_hull_meV_per_atom": 0, "cohesive_energy_eV_per_atom": 6.45, "band_gap_eV": 2.26, "gap_is_direct": false, "least_direct_gap_eV": 2.63, "density_g_per_cm3": 5.11, "volume_Å3_per_atom": 11.93, "magnetic_order": "none", "dimensions_of_bonding": 3, "is_polar": false, "nearest_neighbours_Å": {"Ti–O": 1.95, "Sr–O": 2.76}, "neighbours": {"Sr": "12 O at 2.76 Å [SrO₁₂ cuboctahedron]", "Ti": "6 O at 1.95 Å [TiO₆ octahedron]", "O": "2 Ti at 1.95 Å (180° apart) and 4 Sr at 2.76 Å"}, "shortest_distances_of_other_pairs_Å": {"Sr–Ti": 3.38, "Sr–Sr": 3.91, "Ti–Ti": 3.91}, "lowest_mixture_of_other_formulas": [{"formula": "Sr4Ti3O10", "space_group": "I4/mmm", "share_of_atoms": 0.68, "formation_energy_eV_per_atom": -3.413, "structure_is_from": "the Materials Project"}, {"formula": "SrTi2O5", "space_group": "C2", "share_of_atoms": 0.32, "formation_energy_eV_per_atom": -3.394, "structure_is_by_analogy": true}], "energy_above_that_mixture_meV_per_atom": -46}, "measured": ["Measured at an unlisted temperature: a = 3.905 Å (Longo et al., Physical Chemistry Chemical Physics, 2010; COD 7212245). The relaxed volume is 0.1% larger.", "The measured enthalpy of formation is −3.463 eV per atom, at room temperature, taken here to be of the form with space group Pm-3m (quoted by Friedrich et al., arXiv:1811.08952, 2018).", "The measured band gap is 3.25 eV, at an unstated temperature, taken here to be of the form with space group Pm-3m (quoted by Ricca and Aschauer, arXiv:2202.01073, 2022).", "The measured least direct gap is 3.77 eV, at 300 K, by spectroscopic ellipsometry, on a single crystal (Rössle et al., arXiv:1309.1245, 2013).", "The measured zero-point shift of the gap is −336 meV, from extrapolating the gap's dependence on temperature (quoted by Miglio et al., arXiv:2011.12765, 2020).", "The measured positron lifetime in the perfect crystal is 149 ps, corrected for trapping at vacancies by a simple model, at room temperature, by positron annihilation lifetime spectroscopy, on a Nb-doped single crystal (Mackie et al., arXiv:0810.4264, 2008).", "The measured positron lifetime in a vacancy of Ti is about 181 ps, for a Ti vacancy, by the paper's assignment, by positron annihilation lifetime spectroscopy, on a single crystal (quoted by Keeble et al., arXiv:0906.5558, 2009).", "The measured bulk modulus is 177 GPa, by resonant ultrasound spectroscopy, on a single crystal (Theuss et al., arXiv:2303.03473, 2023).", "The measured isotropic shear modulus is 112.8 GPa, at room temperature, by pulse-echo ultrasonics, on a polycrystal (Carpenter et al., American Mineralogist, 2007).", "The measured isotropic Young's modulus is 285 GPa, at room temperature (quoted by Cordero et al., arXiv:2212.11564, 2022).", "The measured melting point is 2352 K, by differential thermal analysis (Guguschev et al., arXiv:1310.2117, 2013).", "The measured standard entropy is 21.83 J/(K·mol of atoms), from galvanic measurements (quoted by Guguschev et al., arXiv:1310.2117, 2013).", "The measured linear thermal expansion is 9.9 × 10⁻⁶/K, on heating from room temperature, by x-ray diffraction, on a single-crystal substrate (Sri Gyan et al., arXiv:2211.02033, 2022).", "The measured thermal conductivity of the lattice is 11 W/(m K), at 300 K, by a one-heater, two-thermometer technique, on a single crystal (Martelli et al., arXiv:1802.05868, 2018).", "The measured highest infrared-active phonon that isn't an LO mode is 546 cm⁻¹, at room temperature, by infrared reflectivity, on a bulk crystal (Xu et al., Nature Communications, 2024).", "The measured static permittivity is 316.3, at room temperature, by microwave cavity resonance, on a single crystal (Zhao et al., arXiv:2008.07088, 2020).", "The measured electronic permittivity is 5.1, for light of 0.9 eV, at 300 K, by ellipsometry, on a single crystal (Rössle et al., arXiv:1309.1245, 2013).", "The measured refractive index is 2.264, for light of 2,000 nm, by minimum deviation in a prism, on a single crystal (Bond, Journal of Applied Physics, 1965).", "The measured electron mobility is about 7 cm²/(V s), at 300 K, by the Hall effect, on La-doped films (Cain et al., Applied Physics Letters, 2013).", "The measured isotropic chemical shift of its O atoms is 465 ppm, relative to liquid water, by NMR, on a powder (quoted by Pechkis et al., arXiv:0908.1779, 2009).", "The measured isotropic chemical shift of its Sr atoms is 63.4 ppm, relative to aqueous SrCl₂, by strontium-87 NMR (Faucher, thesis, 2016).", "The measured isotropic chemical shift of its Ti atoms is −843 ppm, relative to liquid TiCl₄, by NMR (quoted by Li et al., arXiv:2307.15312, 2023).", "The measured heat of fusion is 25 ± 5 kJ per mole of atoms, at 2,352 K, by differential thermal analysis, on a single crystal (Guguschev et al., arXiv:1310.2117, 2013).", "The measured binding energy of the core level of its Sr atoms is 130.54 eV, for the 3d5/2 line, counted from the valence band's top, by x-ray photoemission, on a Nb-doped single crystal (Chambers et al., arXiv:1006.1378, 2010).", "The measured binding energy of the core level of its Ti atoms is 455.95 eV, for the 2p3/2 line, counted from the valence band's top, by x-ray photoemission, on a Nb-doped single crystal (Chambers et al., arXiv:1006.1378, 2010).", "The measured activation energy for migration of its O atoms is 0.6 eV, for the hopping of isolated oxygen vacancies, from anelastic relaxation spectra (quoted by Cordero et al., arXiv:2410.08767, 2024).", "The measured elastic constants are C₁₁ = 322 GPa, C₁₂ = 104 GPa and C₄₄ = 125 GPa, by resonant ultrasound spectroscopy, on a single crystal (Theuss et al., arXiv:2303.03473, 2023).", "A measured enthalpy of formation is usually for about 298 K, and from the elements in their standard states. It includes zero-point motion and the heat that the compound and its elements take up from 0 K, which a calculated formation energy leaves out.", "A measured gap includes the effects of vibrations and of spin–orbit coupling, which usually narrow it, and an optical one is lower again by the exciton's binding. Where the gap is indirect, a value that isn't said to be direct or indirect may be the lowest direct gap.", "Measured: band gap 3.25 eV (perovskite, ellipsometry).", "Measured: band gap 3.2 eV (298 K).", "Measured: band gap 3.27 eV (perovskite).", "Measured: density 5.116 g/cm³ (cubic, single crystal, 293 K).", "Measured: density 5.12 g/cm³ (tausonite, cubic perovskite).", "Measured: formation enthalpy -1672.4 kJ/mol (298 K).", "Measured: formation enthalpy -398.9 kcal/mol, or -3.46 eV/atom.", "Measured: smallest direct gap 3.75 eV (cubic perovskite, Γ-Γ).", "Measured: smallest direct gap 3.85 eV (spectroscopic ellipsometry at room temperature).", "Measured: volume 11.91 Å³/atom (diffraction).", "Measured: volume 11.85 Å³/atom (diffraction)."], "notes_on_the_results": {"notes": ["Through its 12 O, Sr shares faces with 6 Sr and 8 Ti, and corners with 12 Sr. Through its 6 O, Ti shares faces with 8 Sr, and corners with 6 Ti (Ti–O–Ti 180°).", "Another structure of this formula, one from the Materials Project in space group I4/mcm, is level with the crystal, and has nearly the same volume.", "The relaxed crystal is itself among the listed phases, one from the Materials Project, and the Materials Project or the COD lists a sample in its space group.", "No moments survive from a start with parallel spins.", "The band gap is indirect, from R to Γ. The least direct gap lies at Γ."]}, "run_times": {"relaxation_and_ground_state": ["r²SCAN single point, 2 runs (5 atoms): 3 s (686 k-points) and 5 s (128 k-points, spin-polarised) on 4 vCPUs.", "r²SCAN relaxation (5 atoms, 128 k-points, 5 steps): 5 s on 4 vCPUs (Intel Xeon Platinum 8375C).", "r²SCAN single point with band energies, 2 runs (5 atoms, 128 k-points): 3 s (bands at 44 k-points) and 6 s (bands at 4 k-points) on 4 vCPUs.", "Together these used 88 vCPU-seconds."]}}